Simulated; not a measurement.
{"formula": "Rb2NaNpCl6", "space_group": "P2_1/c", "property": "magnetic ground state among collinear orders", "method": {"name": "r²SCAN+rVV10", "program": "dft", "known_error": "On compounds of Ce, Yb and the actinides in our tests, it told rightly whether a magnet has a net moment or is an antiferromagnet in 29 of 41, and gave moments to 30 of 43 that have no magnetic order."}, "notes": ["The moments are spins alone, and a site's is that within a sphere whose radius is about 0.4 of its atom's shortest bond.", "The values with spin–orbit coupling rest on a further run, with no atom moved and the spins started along c. All the others leave it out. A small change in an actinide's spin doesn't show that the coupling matters little.", "A partly filled 5f shell has several states in r²SCAN, and a calculation can end in one that is up to 0.1 eV per atom above the lowest, with another gap and another ranking of the magnetic orders.", "The moments on neptunium are the spins alone, without the orbital moment, which opposes the spin and is usually as large or larger. The real moments on neptunium, and their order, may be quite different, or they may vanish.", "r²SCAN puts the filled 5f levels of neptunium too high and the empty ones too low, so the real gap may be much wider than r²SCAN's, as it was by 1.5 to 2 eV in our tests of three dioxides.", "With spin–orbit coupling a gap in r²SCAN+rVV10 is usually too narrow, so it needn't be nearer the real one than the gap without."], "caution": "Some of these results are doubtful; see the notes after them.", "structure": {"cell": {"a": 7.322, "b": 7.733, "c": 12.852, "beta": 124.18}, "sites": [["Rb", "4e", 0.2299, 0.065, 0.7509], ["Na", "2a", 0, 0, 0], ["Np", "2d", 0.5, 0, 0.5], ["Cl", "4e", 0.1542, 0.1991, 0.4561], ["Cl", "4e", 0.2675, 0.7023, 0.4615], ["Cl", "4e", 0.3308, 0.0202, 0.2496]], "relaxed_in": "r²SCAN+rVV10", "starting_structure": "a calculated one from the Alexandria database"}, "values": {"magnetic_order": "ferromagnetic", "kind_of_order_is_decided_in_this_method": false, "net_moment_μB_per_formula_unit": 4.0, "magnetisation_T": 0.15, "site_moments_μB": {"Np": 3.68}, "with_spin_orbit": {"sizes_of_spin_moments_μB": {"Np": 3.55}, "net_spin_moment_μB_per_formula_unit": 3.88}, "without_it_on_the_same_k_points": {"sizes_of_spin_moments_μB": {"Np": 3.68}, "net_spin_moment_μB_per_formula_unit": 4.0}, "list_of_orders": [{"order": "spins opposed in none of the Np–Np pairs at 7.32 Å and half at 7.50 Å", "energy_meV_per_magnetic_atom": -0.3}, {"order": "spins opposed in all of the Np–Np pairs at 7.32 Å and half at 7.50 Å", "energy_meV_per_magnetic_atom": -0.2}, {"order": "parallel spins", "energy_meV_per_magnetic_atom": 0}, {"order": "spins opposed in all of the Np–Np pairs at 7.32 Å and all at 7.50 Å", "energy_meV_per_magnetic_atom": 0.0}]}, "ground_state": {"method": "r²SCAN+rVV10", "program": "dft", "energy_above_hull_meV_per_atom": 32}, "notes_on_the_results": {"notes": ["By their coarse meshes of k-points, the list's energies can be several meV off.", "The magnetic order is undecided, since the lowest states are too close to rank with confidence. One of them has opposed spins and no net moment, and the values are for another. The spins lie 7.3 Å or more apart and hardly couple, so they would be paramagnetic at all but the lowest temperatures.", "This is the lowest state found from six collinear starts. The list's distances and energies, per Np, are from rougher runs with fewer k-points, on the structure relaxed from parallel spins. With the full k-points, and relaxed only where that promised a gain, the best other state lies 0.1 meV per Np higher. The list leaves out further states, from +0.8 up."]}}